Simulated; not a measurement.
{"formula": "Y2CoPtO6", "space_group": "P2_1/c", "property": "Bader charges", "method": {"name": "r²SCAN+U (U = 2.3 eV on Co), with Bader's analysis of the density", "program": "our DFT code", "known_error": "In our tests on over 100 crystals, our DFT code's and VASP's mean charges of an element differed by 0.01 e in the median, and by about 0.3 e at most, in perchlorates, where our DFT code's match a calculation with all the electrons."}, "notes": ["A Bader charge is not an oxidation state: in a salt it's usually smaller, and in an alloy it also counts how the atoms share the space.", "Our own script averages the atoms' charges, and gives any maximum of the density on a bond between two like atoms of a non-metal or metalloid to those atoms.", "The values leave out spin–orbit coupling.", "The remaining notes are on the crystal's structure and ground state.", "In our tests on oxides, the gap in r²SCAN with a U missed measured ones by 0.5 eV on average, and was about as often too wide as too narrow.", "r²SCAN+U can choose the wrong magnetic order, or give one to a crystal that really has none."], "structure": {"cell": {"a": 5.288, "b": 5.739, "c": 9.284, "beta": 124.87}, "sites": [["Y", "4e", 0.2258, 0.0764, 0.7503], ["Co", "2a", 0, 0, 0], ["Pt", "2d", 0.5, 0, 0.5], ["O", "4e", 0.1267, 0.1884, 0.4406], ["O", "4e", 0.259, 0.6968, 0.4383], ["O", "4e", 0.3762, 0.0493, 0.2518]], "relaxed_in": "r²SCAN+U (U = 2.3 eV on Co)", "starting_structure": "a guess, made by putting other elements into a known structure and scaling its cell"}, "values": {"mean_charges_e": {"Y": 2.25, "Co": 1.4, "Pt": 1.5, "O": -1.23}, "mean_basin_volumes_Å3": {"Y": 12.0, "Co": 8.7, "Pt": 12.3, "O": 11.8}}, "ground_state": {"method": "r²SCAN+U", "program": "our DFT code", "energy_above_hull_meV_per_atom": 28, "magnetic_order": "ferromagnetic"}, "run_times": {"this_property": ["Our DFT code, r²SCAN+U single point with Bader charges (20 atoms, 192 k-points, spin-polarised): 43 s on 16 vCPUs (AMD EPYC)."]}}